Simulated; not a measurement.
{"formula": "Tl3BSe3", "space_group": "P2_1/m", "property": "Seebeck coefficient against doping and temperature", "of": {"carriers": "holes"}, "method": {"name": "Boltzmann equation at a constant relaxation time, on r²SCAN's bands with spin–orbit coupling and without rVV10", "program": "The DFT code and BoltzTraP2 26.3.1", "known_error": "In our tests on 18 doped crystals with gaps under 1 eV in r²SCAN, it missed 76 measured coefficients by 24 μV/K in the median, and nine in ten by under 100. Our checks add no k-points between the lines that a note describes, so a value can occasionally be off by several times what they show, above all where many bands cross near an edge, as in a supercell."}, "notes": ["Each mass is that of one parabolic band with as many holes and the same conductivity or Seebeck coefficient. Those are of the holes alone, and count the undoped crystal's own among them.", "The values without an axis are for grains of all orientations side by side. In so low a symmetry the axes are the conductivity's principal ones, which are found anew at each doping and temperature.", "While one sign of carrier conducts, the coefficient depends on how the relaxation time changes with energy, and not on its length. The second set of values has scattering in proportion to the density of states, which in doped crystals missed measurements by more, nearly always falling short, and sometimes had the wrong sign.", "The highest power factor is sought among the dopings of 10¹⁷ to 10²¹ per cm³ that give the coefficient the carriers' own sign, and leave the Fermi level within 0.5 eV of the gap.", "Doping only moves the Fermi level in the static crystal's bands, which is crude at 10²¹ per cm³. Phonon drag and polarons are left out, and whether the crystal can be so doped or so heated isn't calculated.", "The remaining notes are on the crystal's structure and ground state.", "Without spin–orbit coupling, a narrow gap in r²SCAN+rVV10 of a compound of Sb, Te, Hg or Tl can be too wide as well as too narrow.", "With spin–orbit coupling a gap in r²SCAN+rVV10 is usually too narrow, so it needn't be nearer the real one than the gap without."], "caution": "Some of these results are doubtful; see the notes after them.", "values": {"net_doping_per_cm3": [1e+18, 1e+19, 1e+20, 1e+21], "seebeck_coefficient_microvolt_per_K": {"300 K": [481, 285, 108, 37], "600 K": [570, 373, 187, 70], "900 K": [453, 434, 246, 101]}, "seebeck_coefficient_with_scattering_by_density_of_states_microvolt_per_K": {"300 K": [441, 247, 75, -8], "600 K": [517, 319, 129, -4], "900 K": [430, 365, 173, 15]}, "seebeck_coefficient_by_axis_microvolt_per_K": {"best conducting": {"300 K": [484, 288, 112, 30], "600 K": [573, 376, 188, 59], "900 K": [542, 432, 241, 87]}, "second": {"300 K": [474, 278, 98, 47], "600 K": [556, 358, 172, 80], "900 K": [368, 421, 236, 109]}, "third": {"300 K": [484, 289, 125, 50], "600 K": [602, 406, 224, 94], "900 K": [310, 477, 292, 132]}}, "conductivity_over_relaxation_time_1e18_per_ohm_m_s": {"300 K": [0.052, 0.52, 4.8, 31], "600 K": [0.046, 0.45, 4.3, 28], "900 K": [0.048, 0.38, 3.6, 25]}, "conductivity_over_relaxation_time_by_axis_1e18_per_ohm_m_s": {"best conducting": {"300 K": [0.087, 0.87, 8.3, 55], "600 K": [0.078, 0.78, 7.4, 48], "900 K": [0.077, 0.65, 6.2, 41]}, "second": {"300 K": [0.056, 0.55, 4.9, 23], "600 K": [0.045, 0.45, 4.0, 23], "900 K": [0.047, 0.35, 3.2, 21]}, "third": {"300 K": [0.013, 0.13, 1.3, 15], "600 K": [0.013, 0.13, 1.4, 14], "900 K": [0.02, 0.14, 1.4, 13]}}, "undoped_seebeck_coefficient_microvolt_per_K": {"600 K": -87, "900 K": -95}, "undoped_seebeck_coefficient_with_scattering_by_density_of_states_microvolt_per_K": {"600 K": 76, "900 K": -12}, "undoped_seebeck_coefficient_by_axis_microvolt_per_K": {"best conducting": {"600 K": -269, "900 K": -244}, "second": {"600 K": 258, "900 K": 154}, "third": {"600 K": -416, "900 K": -283}}, "undoped_conductivity_over_relaxation_time_1e18_per_ohm_m_s": {"600 K": 0.00085, "900 K": 0.031}, "undoped_conductivity_over_relaxation_time_by_axis_1e18_per_ohm_m_s": {"best conducting": {"600 K": 0.001, "900 K": 0.038}, "second": {"600 K": 0.001, "900 K": 0.037}, "third": {"600 K": 0.00049, "900 K": 0.019}}, "undoped_carriers_of_each_sign_per_cm3": {"600 K": 8600000000000000.0, "900 K": 3.6e+17}, "fermi_level_below_the_valence_band_top_eV": {"300 K": [-0.08, -0.02, 0.07, 0.3], "600 K": [-0.22, -0.1, 0.04, 0.28], "900 K": [-0.38, -0.21, -0.02, 0.25]}, "conductivity_mass_in_electron_masses": {"300 K": [0.54, 0.54, 0.59, 0.91], "600 K": [0.62, 0.62, 0.66, 1.0], "900 K": [0.74, 0.74, 0.78, 1.1]}, "seebeck_mass_in_electron_masses": {"300 K": [0.91, 0.9, 0.86, 1.2], "600 K": [0.91, 0.91, 0.92, 1.2], "900 K": [0.99, 0.99, 1.0, 1.2]}, "highest_power_factor_over_relaxation_time_1e10_W_per_m_K2_s": {"300 K": 6.1, "600 K": 16, "900 K": 28}, "doping_at_that_power_factor_per_cm3": {"300 K": 5e+19, "600 K": 3e+20, "900 K": 4e+20}, "seebeck_coefficient_at_that_power_factor_microvolt_per_K": {"300 K": 156, "600 K": 126, "900 K": 143}, "gap_of_these_bands_eV": 0.95}, "structure": {"cell": {"a": 5.546, "b": 10.098, "c": 6.832, "beta": 97.01}, "sites": [["Tl", "2e", 0.1921, 0.25, 0.0201], ["Tl", "4f", 0.2679, 0.5571, 0.6672], ["B", "2e", 0.6071, 0.25, 0.7389], ["Se", "2e", 0.3106, 0.25, 0.5519], ["Se", "4f", 0.2456, 0.5822, 0.1669]], "relaxed_in": "r²SCAN+rVV10", "starting_structure": "a measured one from the Crystallography Open Database"}, "ground_state": {"method": "r²SCAN+rVV10", "program": "dft", "energy_above_hull_meV_per_atom": 0, "magnetic_order": "none"}, "notes_on_the_results": {"notes": ["The undoped crystal's own electrons and holes change the coefficient by 10 μV/K or more up to 10¹⁸ per cm³ at 900 K, and the second set's often at heavier doping and lower temperature too. Those values hang on the gap, and on giving electrons and holes the same relaxation time. r²SCAN usually makes a gap too narrow. HSE06 gives these bands a gap of 1.10 eV.", "The bands have a gap of 0.95 eV, against a gap of 1.09 eV without spin–orbit coupling.", "Within 0.3 eV of their top, the valence bands have maxima at a point near k = (0.11, 0, −0.43) (2 valleys) and at the zone-boundary point k = (0, 0.5, 0.5) (one valley, 0.20 eV lower). Here k is in the reciprocal axes of the conventional cell. Valleys with a barrier of under 15 meV between them count as one. Where two bands cross, the interpolation can make the crossing look like a valley.", "The sums count the calculated bands' states within 1.2 eV of the band edges, with BoltzTraP2's limit on the Fermi function's argument (fd._FD_XMAX) set to 60. For the second set, our script finds the mean squared velocity at each energy in bins of 0.005 meV, on up to eight randomly shifted k-meshes.", "BoltzTraP2 interpolated the bands from 1,138 k-points that symmetry leaves distinct, and misses further points near the edges by about 2 meV. The crystal's lattice planes lie up to 10.1 Å apart, so each k-point near a band edge was put on a line of 12 across the zone, at right angles to those planes. As a check, the sums were repeated with lines of half as many, and with a Fourier series that is smoother from one line to the next, each time with other random shifts. That changes the given tables of Seebeck coefficients and conductivities by 2% or less, with a coefficient's size taken as at least 86 μV/K and at most 500.", "The undoped values hang on the gap, and the coefficient above all on the assumption that electrons and holes have the same relaxation time. At 600 K the two sets disagree even in its sign, so the bands alone don't settle it. At 600 K they hold only for a perfect crystal, since a real one's defects can outnumber so few carriers. At 300 K so few carriers cross the gap that they aren't given."]}, "run_times": {"this_property": ["r²SCAN single point (14 atoms, 24 k-points): 13 s on 4 vCPUs (AMD EPYC).", "r²SCAN single point (14 atoms, 108 k-points): 11 s on 16 vCPUs (AMD EPYC).", "r²SCAN single point with band energies, 3 runs (14 atoms, 24 k-points): from 10 s (bands at 57 k-points) to 13 s (bands at 78 k-points) on 16 vCPUs (AMD EPYC), summing to 33 s.", "r²SCAN+SOC single point with band energies, 4 runs (14 atoms, 24 k-points): from 20 s (bands at 38 k-points) to 1.9 min (bands at 129 k-points) on 16 vCPUs, summing to 4.3 min.", "r²SCAN+SOC single point with band energies, 4 runs (14 atoms, 24 k-points): from 90 s to 2.0 min (both of those: bands at 178 k-points) on 16 vCPUs (Intel Xeon), summing to 7.1 min.", "BoltzTraP2, band interpolation and Boltzmann transport, 3 runs (14 atoms, 10 bands): from 26 s (975 irreducible k-points) to 29 s (1,138 irreducible k-points) on 4 vCPUs (AMD EPYC), summing to 82 s.", "BoltzTraP2, band interpolation and search for valleys (14 atoms, 10 bands, 433 irreducible k-points): 5 s on 4 vCPUs (AMD EPYC).", "Together these used 3.3 vCPU-hours."]}}